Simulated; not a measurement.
{"property": "binding of a point defect to a dislocation", "host": "SiC", "host_structure": "zinc-blende", "dislocation": "Lomer edge dislocation", "burgers_vector": "1/2⟨110⟩, 3.08 Å long", "line": "⟨110⟩", "glide_plane": "{001}", "core": "Si core", "form": "5/7 ring (rings as seen along the line)", "defect": "interstitial Li", "series": ["Interstitials at the Lomer edge dislocation (Si core) in 3C-SiC, by defect", "Interstitial Li at the dislocations of 3C-SiC, by dislocation"], "definition": "The defect's energy in the perfect crystal less that at its best place found at the core, each over the same cell without it, so that a positive value means attraction. The defect is defined by the atoms added and removed, and may take any shape. The main value has the Fermi level at the middle of each method's own gap, and on each side the charge that HSE06 makes stable there, among those found. The cores' own bands keep their filling.", "cell": "A periodic cell of 560 atoms, 12.3 Å long along the line, has two straight dislocations of opposite sign. Each lies 15 Å from the nearest other, and the cell was strained to cancel its mean stress, except along the line. The two cores are chemically unlike. One dislocation takes the defect.", "method": "Plane-wave PAW DFT in our DFT code, at 0 K, with no vibrations or spin–orbit coupling. Every run has a cutoff of 330 eV (the middle of its fade, and below the program's default for many elements) and Gaussian smearing of 0.01 eV. r²SCAN relaxed the structures, at its own lattice. The values in HSE06 and a dielectric-dependent r²SCAN hybrid (15.3% exact exchange, which is 1/ε∞ in r²SCAN) are single points on those. Each supercell's energy follows our DFT code's search for lower electronic states, magnetic ones included. The reference is a perfect supercell of 576 atoms with the same length along the line. Forces are under 0.02 eV/Å, at the k-point (¼, ¼, ¼). Charged cells have Kumagai and Oba's correction, with r²SCAN's static permittivity (a mean of 9.8), and the two cells are aligned by the potential at the atoms farthest from the cores. A charge counts only where our own test finds its carriers bound to the defect, and not spread through the cell or along a core. A carrier that only a hybrid's own relaxation would trap is missed.", "search": "At the core the learned potential PET-MAD made 88 relaxations, from unlike hollows and other places and from random leaps. At each charge of the main search another learned potential relaxed 68 starts. In 56 more in all, the interstitial had changed places with a near atom. DFT relaxed 7 structures: the lowest of those, and at other charges its own lowest and some with a bond opened. The perfect crystal was searched likewise, with 2 in DFT.", "known_errors": "This kind of calculation missed its small check against measurements. In Si, r²SCAN binds neutral O 44% and neutral B 90% more strongly than measured, and neutral Au 53% more weakly, though measurements average over sites. A weaker check of sites, mostly against images of nitride alloys, passed with 9 of 10: in eight cases in GaN, AlN and diamond (four from one experiment) r²SCAN puts the solute on the observed side of the core, as its size alone would, and in GaN it picks the dislocation that gathers more Al, but not the one that gathers more Mg. Binding energies in other hosts, and the charge levels, are unchecked. In 15 repeats, a cell with 1.8 times the atoms changed r²SCAN's binding by 0.025 eV (3%) on average, and by up to 0.08 eV (20%) for a charged dopant in GaAs. In 5, a longer line changed it by 0.016 eV (1%) on average. In 29 random cases, two searches from different seeds, one twice as wide and neither with exchanges of atoms, gave main values within 0.05 eV in 25. For a vacancy and an interstitial in SiC they differed by 0.6 and 0.7 eV (19 and 66%). In 6 cases the energy at some charge differed by over 0.1 eV, so the other charges and the levels are less sure. On 67 bindings in 14 semiconductors, r²SCAN in VASP differed by 0.024 eV (2%) on average, and at most by 0.18 eV (43%), for Cu in InP. That leaves out five in which VASP ended in another spin state, and those in which it gave no value. In 58 tests of r²SCAN, PBEsol and RPBE on small cells, these settings gave forces within 0.5% of those at 600 eV with the default cores.", "doubts": ["Some of these results are doubtful; see the notes after them."], "charge": {"at_the_core": 1, "in_the_perfect_crystal": 1}, "binding_energy_eV": {"r²SCAN": 1.65, "HSE06": 1.58, "dielectric-dependent r²SCAN hybrid": 1.65}, "agreement": "All find attraction. They span 0.07 eV, or 4% of their mean size.", "by_charge": {"+3": {"r²SCAN at the core": "4 C + 5 Si at 2.06–2.55 Å, 0.0 μB, but not stable while the clean core is neutral, so the core itself may hold these carriers", "r²SCAN in the perfect crystal": "not calculated"}, "+2": {"r²SCAN at the core": "leaves holes in a band", "r²SCAN in the perfect crystal": "not calculated"}, "+1": {"r²SCAN at the core": "4 C + 2 Si at 2.04–2.49 Å, 0.0 μB", "r²SCAN in the perfect crystal": "4 C + 6 Si at 1.89–2.27 Å, 0.0 μB", "binding_eV": {"r²SCAN": 1.65, "HSE06": 1.58}}, "0": {"r²SCAN at the core": "leaves electrons in a band", "r²SCAN in the perfect crystal": "leaves electrons in a band"}, "−1": {"r²SCAN at the core": "leaves electrons in a band", "r²SCAN in the perfect crystal": "not calculated"}}, "charge_levels": {"about": "Transitions between the charges that count, in eV above the perfect crystal's valence edge, so with no shallow, hydrogen-like ones. HSE06 has only the charges that r²SCAN makes stable in or near its gap, at the core or in the crystal. The core's are given only within the window in which the clean core stays neutral, as judged by the clean array's bands and by opening a bond to trap two carriers.", "r²SCAN": {"crystal's_gap": 1.72, "in_the_perfect_crystal": "none found", "window": [0.34, 1.66], "at_the_core": "none found", "binding_eV_with_the_Fermi_level_at_the_window's_ends": [1.65, 1.65]}, "HSE06": {"crystal's_gap": 2.23, "in_the_perfect_crystal": "none found", "window": [0.34, 2.18], "at_the_core": "none found", "binding_eV_with_the_Fermi_level_at_the_window's_ends": [1.58, 1.58]}}, "by_place": {"about": "r²SCAN's binding at each unlike place that it relaxed, with the charge +1 there and in the perfect crystal. ", "columns": ["x from the core's middle (Å)", "y", "the clean site's volume (% over the crystal's)", "nearest atoms", "binding (eV)"], "rows": [[0.0, -0.1, 16.8, "4 C + 2 Si at 2.04–2.49 Å", 1.65], [1.6, 2.4, 14.8, "4 C + 6 Si at 1.95–2.42 Å", 0.67], [0.0, -0.7, 17.0, "1 C + 6 Si at 2.02–2.48 Å", 0.62]]}, "structures_in_r²SCAN": {"about": "Of the main states. Atoms are given in Å from the guest, with z along the line, and at the core y normal to {001}. The crystal's nearest neighbours are 1.89 Å apart. An interstitial's clean site is the six nearest atoms of the clean cell. A Löwdin charge depends on its basis, and suits only a comparison of the two places.", "clean_core": {"period_ang": 3.08, "in_6.16_ang_of_line": {"rings_of_3_4_5_or_7_atoms": {"5": 4, "7": 4}, "atoms_without_their_four_usual_neighbours": {"Si bonded to 3 C and 1 Si": 4}}, "shortest_and_longest_bonds_ang": {"Si–C": [1.8, 2.18], "Si–Si": [2.3, 2.3]}, "least_and_greatest_bond_angle_deg": [97, 129]}, "at_the_core": {"ang_from_the_core's_middle": 0.1, "side": "level with its middle", "clean_site's_Voronoi_volume_percent_over_the_crystal's": 16.8, "electron's_potential_energy_at_the_clean_site_over_the_far_atoms'_eV": -0.18, "nearest_atoms": "4 C + 2 Si at 2.04–2.49 Å", "host_atoms_that_moved_over_0.3_bonds": 0, "Lowdin_charge_e": 0.74, "moment_added_to_the_cell_muB": 0.0, "charge_correction_eV": 0.09, "atoms": ["Li 0.00 0.00 0.00", "C 0.00 1.34 1.54", "C 0.00 1.34 -1.54", "C 2.27 -0.72 0.00", "C -2.28 -0.72 0.00", "Si 1.17 -2.19 0.00", "Si -1.18 -2.19 0.00", "Si 0.00 2.55 0.00", "Si 2.03 0.33 -1.57", "Si 2.03 0.33 1.57", "Si -2.04 0.33 -1.57", "Si -2.04 0.33 1.57"]}, "in_the_perfect_crystal": {"nearest_atoms": "4 C + 6 Si at 1.89–2.27 Å", "host_atoms_that_moved_over_0.3_bonds": 0, "Lowdin_charge_e": 0.78, "moment_added_to_the_cell_muB": 0.0, "charge_correction_eV": 0.1, "atoms": ["Li 0.00 0.00 0.00", "C -0.89 0.63 1.54", "C -0.89 0.63 -1.54", "C 0.00 -1.89 0.00", "C 1.78 0.63 0.00", "Si 0.92 1.31 1.60", "Si -0.93 -1.31 -1.60", "Si -0.93 -1.31 1.60", "Si 0.92 1.31 -1.60", "Si 1.85 -1.31 0.00", "Si -1.85 1.31 0.00"]}}, "notes_on_the_results": {"doubts": ["So whatever happens over about 5 Å from a core may owe more to the cell than to a lone dislocation."]}, "run_times": ["r²SCAN relaxation of the host alone in the dipole's cell, with a search for lower electronic states, in our DFT code (560 atoms): 261 s on 16 vCPUs (AMD EPYC).", "a search of a defect's sites and shapes, with the learned potential PET-MAD, 2 runs (560 to 576 atoms): 338 to 499 s each on 16 vCPUs (AMD EPYC).", "r²SCAN relaxation of the defect in the dipole's cell, with a search for lower electronic states, in our DFT code, 7 runs (561 atoms): 18 to 37 s each on one H100.", "relaxations with a learned potential, and not DFT, 11 runs (561 to 577 atoms): 7 to 21 s each on one shared H100.", "HSE06 single point of the defect in the dipole's cell, with a search for lower electronic states, in our DFT code (561 atoms): 30 s on one H100.", "HSE06 single point of the host alone in the dipole's cell, with a search for lower electronic states, in our DFT code (560 atoms): 32 s on one H100.", "r²SCAN relaxation of carriers that the clean core traps, in the dipole's cell, with a search for lower electronic states, in our DFT code, 2 runs (560 atoms): 277 to 365 s each on 16 vCPUs (AMD EPYC).", "dielectric-dependent r²SCAN hybrid single point of the defect in the dipole's cell, with a search for lower electronic states, in our DFT code (561 atoms): 45 s on one H100.", "dielectric-dependent r²SCAN hybrid single point of the host alone in the dipole's cell, with a search for lower electronic states, in our DFT code (560 atoms): 39 s on one H200.", "r²SCAN relaxation of the host alone in the perfect supercell, with a search for lower electronic states, in our DFT code (576 atoms): 245 s on 16 vCPUs (AMD EPYC).", "r²SCAN relaxation of the defect in the perfect supercell, with a search for lower electronic states, in our DFT code, 2 runs (577 atoms): 19 to 36 s each on one H100.", "HSE06 single point of the defect in the perfect supercell, with a search for lower electronic states, in our DFT code (577 atoms): 34 s on one H100.", "HSE06 single point of the host alone in the perfect supercell, with a search for lower electronic states, in our DFT code (576 atoms): 29 s on one H200.", "dielectric-dependent r²SCAN hybrid single point of the defect in the perfect supercell, with a search for lower electronic states, in our DFT code (577 atoms): 42 s on one H100.", "dielectric-dependent r²SCAN hybrid single point of the host alone in the perfect supercell, with a search for lower electronic states, in our DFT code (576 atoms): 36 s on one H200."]}